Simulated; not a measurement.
{"formula": "KCoHfSe3", "space_group": "P2_1/m", "property": "refractive index and optical absorption", "method": {"name": "r²SCAN by independent particles, moved to HSE06's gap, without excitons, local fields, phonons or spin–orbit coupling", "program": "dft", "known_error": "We have no test on magnets, and in our tests on 54 other crystals with direct gaps over 1.2 eV, it missed the refractive index measured below the gap by 3% on average."}, "notes": ["In a magnet one shift for all transitions is crude, and those within an ion's own shell, which colour many such crystals, are missing.", "HSE06 can open a false gap in a magnetic chalcogenide, pnictide or intermetallic compound of V, Cr, Fe, Co or Ni that is really a metal, or make a real gap far too wide: in one of our tests three times the measured one.", "The onsets share the error of HSE06's gap. In our tests on 44 magnetic insulators of 3d metals, HSE06 missed the measured gap, mostly an edge of absorption, by 0.7 eV on average, and was usually too wide.", "Coordinates of k are in the reciprocal axes of the conventional cell.", "The remaining notes are on the crystal's structure and ground state.", "r²SCAN's large moments can open a gap in a chalcogenide or pnictide of Fe, Co or Ni that is really a metal, as FeSe is, though a real gap may also be over twice as wide.", "r²SCAN can choose the wrong magnetic order, or give one to a crystal that really has none."], "caution": "The crystal's structure or ground state is in some doubt; see the notes after the results.", "values": {"refractive_index_at_long_wavelengths": 2.75, "electronic_permittivity": 7.57, "refractive_index_at_589_nm": 2.99, "refractive_index_at_589_nm_by_polarisation": {"at 23° from a": 2.59, "along b": 3.23, "at 45° from c": 3.14}, "birefringence_at_long_wavelengths": 0.556, "birefringence_at_589_nm": 0.643, "abbe_number": null, "onset_of_direct_absorption_at_1_per_μm_eV": 1.27, "onset_above_band_gap_eV": 0.12, "onset_of_direct_absorption_at_10_per_μm_eV": 1.87, "direct_absorption_at_589_nm_per_μm": 7.9, "efficiency_of_an_ideal_solar_cell_0.5_μm_thick_by_direct_absorption_percent": 28.2}, "structure": {"cell": {"a": 8.768, "b": 3.83, "c": 9.566, "beta": 112.06}, "sites": [["K", "2e", 0.2268, 0.25, 0.251], ["Co", "2e", 0.081, 0.25, 0.602], ["Hf", "2e", 0.6912, 0.25, 0.1674], ["Se", "2e", 0.1112, 0.25, 0.8636], ["Se", "2e", 0.536, 0.25, 0.8553], ["Se", "2e", 0.7778, 0.25, 0.4605]], "relaxed_in": "r²SCAN", "starting_structure": "a calculated one from the Alexandria database"}, "ground_state": {"method": "r²SCAN", "program": "dft", "energy_above_hull_meV_per_atom": 0, "magnetic_order": "antiferromagnetic"}, "notes_on_the_results": {"notes": ["Every transition is moved up by 0.44 eV, which makes the least direct gap 1.26 eV, as in HSE06. The band gap in HSE06 is 1.16 eV, and without phonons nothing is absorbed between the two.", "The transition across r²SCAN's least direct gap, at a point near k = (0.02, 0, 0.25), is weak: its Kane energy 2|p|²/m is 0.11 eV, as a mean over polarisations. The first transition at that point whose mean Kane energy is 1 eV or more lies 1.68 eV higher.", "Some polarisation reaches 1 per μm at 1.26 eV, and at 1.72 eV all of them do, a spread of 0.45 eV. The first polarisation lies at 51° from c and the last at 34° from c, 85° apart.", "Up to 8 eV, the mean ε₂, smoothed by 0.1 eV, has peaks of 6.3 at 3.2 eV and 6.9 at 6.9 eV.", "Light of 589 nm lies above the direct gap, so the index there is the real part of a complex one, which we haven't tested and which can change fast with the wavelength. The mean index doesn't rise from 656 nm to 486, where it is 3.16 and 3.12, so it has no Abbe number.", "Sunlight (AM1.5G) offers 42.1 mA/cm² above the band gap of 1.16 eV, of which a film 500 nm thick on a mirror, with no reflection at its front, absorbs 35.7 by direct transitions. With only the radiative loss of a perfect absorber with that gap, a film's efficiency would be 28.2%.", "The remaining notes are on the crystal's structure and ground state.", "Against the structure on which the magnetic orders were first compared, the lowest one's relaxation strains the crystal by up to 1.2% and shifts atoms by up to 0.14 Å."]}, "run_times": {"this_property": ["HSE06 single point with band energies, 2 runs (12 atoms, 30 k-points, bands at 9 k-points, spin-polarised): 63 s to 2.1 min each on 16 vCPUs.", "PBEsol+U single point, 2 runs (12 atoms, 12 k-points, spin-polarised): 17 to 20 s each on 4 vCPUs (Intel Xeon).", "PBEsol+U search for the lowest filling of the orbitals (12 atoms, 12 k-points, spin-polarised, light settings): 2.0 min on 4 vCPUs (Intel Xeon).", "r²SCAN single point with independent-particle optics (12 atoms, 144 k-points, 72-point k-mesh for the optics, 175 bands, k·p interpolation between the k-points, spin-polarised): 3.0 min on 16 vCPUs (Intel Xeon).", "r²SCAN single point with independent-particle optics (12 atoms, 144 k-points, 1 k-point for the optics, 39 empty bands, spin-polarised): 2.3 min on 16 vCPUs (Intel Xeon).", "Together these used 2.4 vCPU-hours."]}}